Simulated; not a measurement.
{"property": "adsorption energy", "adsorbate": "benzotriazole", "adsorbate_name": "benzotriazole", "adsorbate_formula": "C6H5N3", "surface": "bare α-Al₂O₃(0001)", "series": ["Adsorption of aromatic rings on bare α-Al₂O₃(0001), changing the ring", "Adsorption of benzotriazole on bare oxides, changing the oxide", "Adsorption of benzotriazole on α-Al₂O₃(0001), changing how the surface is ended"], "definition": "The energy of the slab with one adsorbate, less those of the relaxed clean slab and the free adsorbate, so that a negative one means binding. It has no zero-point, thermal or spin–orbit term.", "method": "Plane-wave PAW DFT, with a dipole correction and Gaussian smearing of 0.01 eV, extrapolated to none. r²SCAN+rVV10 relaxed the slabs at a cutoff of 570 eV with the Γ point. rev-vdW-DF2, RPBE-D3, HSE06-D3 and ωB97M-V are self-consistent single points on those structures, at 510 eV (570 for ωB97M-V). D3 is the dftd3 library's, with zero damping for RPBE and Becke–Johnson damping for HSE06. The free adsorbate is in a box, at Γ, relaxed from a conformer that the learned potential OrbMol chose. The DFT code's cutoffs are the middle of a smooth edge, and its single points have its search for lower electronic states. The slab's runs have no spin, and that with the adsorbate was tested for a magnetic state.", "slab": "The slab was cut from the bulk crystal, with 4 Al–O₃–Al layers, of which the lowest is held. Its back is bare and relaxed. Its cell has 56 Al and 84 O, and one adsorbate on one side, which is 0.73 per nm².", "search": "The learned potential PET-MAD with D3 and another learned potential proposed poses from 240 starts and 64 further moves. DFT took a few steps in 10 trials, and went on to relax 3. The search was for the whole molecule, and didn't look for its reactions, whose products may lie much lower. Starts were put in contact, so a barrier may lie between the gas and a structure here.", "known_errors": "Against 25 measured energies of small molecules on bare MgO, TiO₂ and ZnO, r²SCAN+rVV10 passed our check. It missed them by 0.12 eV on average (20% of their mean), always binding too strongly, and changes between like cases by 0.08 eV (23%). The other methods' errors in the energies were 9% in rev-vdW-DF2, 17% in RPBE-D3, 24% in HSE06-D3 and 19% in ωB97M-V. In 76 adsorptions of molecules on silicon and, less often, its oxide and nitride, mostly weak ones, the mean differences from our values corrected to CCSD(T) were 8% (0.05 eV) for r²SCAN+rVV10, 10% for rev-vdW-DF2, 12% for ωB97M-V, 15% for RPBE-D3 and 17% for HSE06-D3. In 70 random cases, two searches that were at least as thorough as this one differed by over 0.05 eV in five (by up to 1.2 eV, or about 50%), and in a sixth only one of them found a minimum with the molecule whole. So a lower structure is missed in a few per cent or more. In 25 cases, 1.3 to 2 times the area moved the energy by 0.02 eV on average (1%), and 0.19 at most. In 27 cases on nine crystalline faces, a slab half as thick again moved it by 0.01 eV on average (1%) and 0.08 at most, but on rutile TiO₂(110) the thickness moved it by up to 0.3 eV (12%).", "adsorption_energy_eV": {"r²SCAN+rVV10": -2.06, "rev-vdW-DF2": -1.9, "RPBE-D3": -1.88, "HSE06-D3": -2.15, "ωB97M-V": -1.96}, "agreement": "The 5 functionals agree on the sign. They span 0.27 eV, or 13% of r²SCAN+rVV10's value.", "log10_of_the_desorption_rate_per_s": {"about": "Only an estimate, which takes the binding energy for the barrier. Its prefactor of 1e16 per second is assumed, and could be off by two or three powers of ten. Each 0.1 eV of error in the energy is about another, and r²SCAN+rVV10 mostly binds too strongly, so the true rate is probably higher, and may lie outside the range. A reaction may come first.", "150 °C": {"r²SCAN+rVV10": -9, "range_over_the_functionals": [-10, -6]}, "300 °C": {"r²SCAN+rVV10": -2, "range_over_the_functionals": [-3, -1]}}, "in_r²SCAN+rVV10": {"geometry": {"about": "A bond here is a distance within 0.4 Å of the sum of two covalent radii, or 0.3 Å with H.", "binding": "1 of its N is bonded to 1 Al of the surface. It donates 1 hydrogen bond.", "bonds_to_the_surface": {"adsorbate N (which had bonds to 2 N) to surface Al (which had bonds to 3 O)": {"ang": [1.97], "bond_index_ICOBI": [0.45]}}, "hydrogen_bonds_ang": [{"adsorbate N–H···O": 1.57}], "height_of_its_lowest_N_over_the_outermost_Al_and_O_ang": 2.32, "its_most_changed_bonds_free_and_adsorbed_ang": {"N–H": [[1.005, 1.077]], "C–N": [[1.376, 1.363], [1.358, 1.346]], "N–N": [[1.359, 1.346], [1.288, 1.297]]}, "angles_free_and_adsorbed_deg": {"at its bonded N": [[108.7], [112.1]]}, "largest_move_in_the_slab_but_for_H_ang": {"Al": 0.56}, "shortest_distance_to_its_periodic_images_ang": 8.31}, "parts_of_the_energy_eV": {"straining_the_slab": 0.64, "straining_the_adsorbate": 0.19, "joining_the_two_in_those_shapes": -2.89}, "rVV10's_term_within_the_whole_eV": -0.28, "bader_charges_e": {"net_on_the_adsorbate's_atoms": -0.04, "at_its_closest_bonds_before_and_after": {"adsorbate N (which had bonds to 2 N)": [-0.05, -0.35], "surface Al (which had bonds to 3 O)": [2.55, 2.57]}}, "dipole_of_the_free_adsorbate_debye": 4.06, "shift_of_the_vacuum_level_on_adsorption_eV": -0.38, "structure": {"about": "In Å, from the slab's nearest atom, with z along the outward normal.", "cell_ang": [[12.576, 0.0, 0.0], [-6.288, 10.891, 0.0], [0.0, 0.0, 28.0]], "adsorbate": ["C -0.98 -0.01 6.40", "C -0.12 0.84 5.66", "C -0.01 0.77 4.29", "C -0.81 -0.20 3.67", "N -0.99 -0.55 2.38", "N -1.90 -1.54 2.34", "N -2.33 -1.86 3.52", "C -1.68 -1.05 4.40", "C -1.77 -0.95 5.79", "H -1.01 0.10 7.48", "H 0.48 1.57 6.20", "H 0.64 1.41 3.73", "H -0.55 -0.21 1.46", "H -2.43 -1.60 6.35"], "nearest_atoms_of_the_slab": ["O 0.00 0.00 0.00", "Al -2.31 -2.06 0.49", "O -2.56 -0.44 -0.07", "Al 0.37 -1.56 -0.87", "O -0.77 -2.63 -0.04", "Al -1.43 0.51 -1.16", "O -1.63 2.01 -0.01", "Al 1.31 1.06 -0.43", "O -3.58 -3.10 0.00", "O 1.90 -1.95 -0.01", "O 1.03 2.71 -0.03", "O -0.98 -1.05 -2.19", "O 2.87 0.47 -0.03"]}}, "orbital_levels_from_the_vacuum_eV": {"about": "A thin slab's edges differ from a thick crystal's, and may be those of either face. An empty level within 1.2 eV of the vacuum is left out.", "r²SCAN+rVV10": {"clean_slab_over_the_whole_zone": {"highest_filled": -6.63, "lowest_empty": -1.29}, "free_adsorbate": {"highest_filled": -6.32, "lowest_empty": -2.14}, "with_the_adsorbate_on_the_mesh": {"highest_filled": -6.08, "lowest_empty": -2.43, "shares_of_those_on_the_adsorbate": [0.16, 0.98]}}, "HSE06": {"clean_slab_over_the_whole_zone": {"highest_filled": -7.37}, "free_adsorbate": {"highest_filled": -6.76, "lowest_empty": -1.8}, "with_the_adsorbate_on_the_mesh": {"highest_filled": -6.65, "lowest_empty": -2.07, "shares_of_those_on_the_adsorbate": [0.91, 0.98]}}}, "runs_below": "They are those on the slab with its adsorbate, and any that ran out of memory. The references' had like inputs, and are left out with their warnings. The first steps were stopped after six on purpose, which the DFT code can call a failure.", "run_times": ["relaxations with a learned potential, and not DFT (154 atoms): 19 s on one shared H100.", "search for poses with the learned potential PET-MAD-S 1.6.0 and D3 (154 atoms): 1,283 s on 16 vCPUs (Intel Xeon).", "r²SCAN+rVV10 first steps from several poses in the DFT code, 3 runs (154 atoms): 165 to 341 s each on 8 vCPUs (AMD EPYC).", "r²SCAN+rVV10 relaxation, 3 runs (154 atoms): 102 to 270 s each on 8 vCPUs (AMD EPYC).", "r²SCAN+rVV10 single point, 2 runs (154 atoms): 211 to 260 s each on 8 vCPUs (AMD EPYC).", "rev-vdW-DF2 and RPBE single points (154 atoms): 57 s on 8 vCPUs (AMD EPYC).", "HSE06 single point (154 atoms): 20 s on one H200.", "ωB97M-V single point (154 atoms): 21 s on one H200."]}